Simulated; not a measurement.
{"material": "ScCu2", "structure_type": "space group I4/mmm", "space_group": "I4/mmm (139)", "method": "Plane-wave PAW DFT, on a perfect, fully ordered crystal. r²SCAN, PBEsol and RPBE each relaxed it at 0 K within its space group, and searched its primitive cell for a lower electronic or magnetic state. Each keeps its own lattice. The main method is r²SCAN, whose lattice and moments any further method takes, with no such search. Spin–orbit coupling is left out unless it's named. The linearised Boltzmann equation was solved with harmonic phonons and their couplings from density-functional perturbation theory. It leaves out thermal expansion, anharmonicity, defects, and scattering by other electrons or by spins. A mean resistivity is that of the mean conductivity. A mean free path is the Fermi surface's ρλ over the resistivity, unless it's weighted by the current.", "lab_check": "This method missed its lab check. At room temperature the main method differed from the measured phonon-limited resistivities of 10 compounds by a factor of 1.6 on average (7 too low). Studies of one compound can differ by 70%. It differed from 16 less certain values, most of which include defects' resistance, by a factor of 1.9 on average (15 too low).", "conventional_cell_by_method": {"r²SCAN": {"a_A": 3.2691, "c_A": 8.3282}, "PBEsol": {"a_A": 3.251, "c_A": 8.2456}, "RPBE": {"a_A": 3.348, "c_A": 8.4732}}, "primitive_cell_in_r²SCAN": {"vectors_A": [[-1.6345, 1.6345, 4.1641], [1.6345, -1.6345, 4.1641], [1.6345, 1.6345, -4.1641]], "fractional_sites": [["Sc", 0.0, 0.0, 0.0], ["Cu", 0.3253, 0.3253, 0.0], ["Cu", 0.6747, 0.6747, 0.0]]}, "by_method": {"r²SCAN": {"resistivity_uohm_cm": {"295 K": {"along a": 11.9, "along c": 14.4, "mean": 12.6}, "373 K": {"along a": 15.2, "along c": 18.6, "mean": 16.2}, "673 K": {"along a": 27.7, "along c": 35.0, "mean": 29.8}}, "at_295_K": {"mean_free_path_nm": {"along a": 11.1, "along c": 11.0}, "current_weighted_mean_free_path_nm": {"along a": 11.9, "along c": 11.8}}, "on_the_0_K_Fermi_surface": {"electron_phonon_coupling": 0.229, "transport_coupling": {"along a": 0.269, "along c": 0.228}, "log_mean_phonon_meV": 14.8, "squared_plasma_energy_eV2": {"along a": 24.6, "along c": 17.4}}}, "PBEsol": {"resistivity_uohm_cm": {"295 K": {"along a": 11.2, "along c": 13.6, "mean": 11.9}, "373 K": {"along a": 14.3, "along c": 17.5, "mean": 15.2}, "673 K": {"along a": 26.0, "along c": 32.9, "mean": 28.0}}, "at_295_K": {"mean_free_path_nm": {"along a": 11.3, "along c": 11.4}, "current_weighted_mean_free_path_nm": {"along a": 12.1, "along c": 12.4}}, "on_the_0_K_Fermi_surface": {"electron_phonon_coupling": 0.211, "transport_coupling": {"along a": 0.244, "along c": 0.208}, "log_mean_phonon_meV": 15.1, "squared_plasma_energy_eV2": {"along a": 24.1, "along c": 17.0}}}, "RPBE": {"resistivity_uohm_cm": {"295 K": {"along a": 11.9, "along c": 12.8, "mean": 12.2}, "373 K": {"along a": 15.2, "along c": 16.5, "mean": 15.6}, "673 K": {"along a": 27.7, "along c": 30.9, "mean": 28.7}}, "at_295_K": {"mean_free_path_nm": {"along a": 11.5, "along c": 11.9}, "current_weighted_mean_free_path_nm": {"along a": 12.5, "along c": 12.9}}, "on_the_0_K_Fermi_surface": {"electron_phonon_coupling": 0.205, "transport_coupling": {"along a": 0.234, "along c": 0.2}, "log_mean_phonon_meV": 14.9, "squared_plasma_energy_eV2": {"along a": 21.7, "along c": 17.3}}}}, "mean_resistivity_at_295_K": {"range_across_methods_as_percent_of_their_mean": 6.3, "over_copper's_in_the_same_functional": {"r²SCAN": 7.62, "PBEsol": 7.31, "RPBE": 6.52}}, "convergence_in_r²SCAN_at_295_K": {"meshes": {"electrons": [25, 25, 25], "phonons": [5, 5, 5], "scattering": [20, 20, 20]}, "compared_with": {"electrons": [35, 35, 35], "phonons": [7, 7, 7], "scattering": [28, 28, 28]}, "largest_change_of_the_resistivity_along_an_axis_percent": 0.1}, "run_times": ["r²SCAN relaxation of the crystal, with a search for lower electronic states, in the DFT code (3 atoms): 204 s on 32 vCPUs (AMD EPYC).", "PBEsol relaxation of the crystal, with a search for lower electronic states, in the DFT code (3 atoms): 206 s on 32 vCPUs (AMD EPYC 9755).", "RPBE relaxation of the crystal, with a search for lower electronic states, in the DFT code (3 atoms): 336 s on 32 vCPUs (Intel Xeon).", "r²SCAN phonons and phonon-limited resistivity, in the DFT code, 3 runs (3 atoms): 102 to 449 s each on one H100.", "PBEsol phonons and phonon-limited resistivity, in the DFT code, 2 runs (3 atoms): 58 to 69 s each on one H100.", "RPBE phonons and phonon-limited resistivity, in the DFT code, 2 runs (3 atoms): 68 to 82 s each on one H100."]}